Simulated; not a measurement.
{"formula": "Ca2YW2O8(AsO4)", "space_group": "I4_1/a", "property": "surface energy and band edges", "of": {"face": "(1 1 6)", "termination": "O, with O at 0.25 Å, O at 0.42 Å and O at 0.71 Å beneath it as cut"}, "method": {"name": "r²SCAN on a slab, with HSE06 for the band edges that are marked so", "program": "dft", "known_error": "In our tests on ten faces, ionisation energies were on average 0.4 eV off in HSE06 and 0.8 in r²SCAN, and up to 1.1 and 1.7 too low (MgO), and seven faces' affinities 0.3 and 0.4 eV off on average, and up to 0.9 and 1.2; the surface energy is untested."}, "notes": ["The band edges are the crystal's own, and leave out the face's states in the gap.", "The cut isn't flat, but goes round some atoms.", "The cut breaks 8.2 Ca–O (2.33 to 2.62 Å), 2.7 Y–O (2.31 to 2.40 Å), 1.4 As–O (1.71 Å) and 1.4 W–O (1.82 Å) bonds per nm², for the two new faces together.", "The slab is bare and stoichiometric. A learned potential (PET-OMat) chose its cut and starting positions, from which r²SCAN relaxed it, with its middle held. A reconstruction may have been missed.", "The values leave out spin–orbit coupling.", "The remaining notes are on the crystal's structure and ground state.", "In a wide-gap oxide of Ti, V, Nb, Ta, Mo or W, the gap in r²SCAN is typically 0 to 15% below the measured edge of absorption, by our tests."], "caution": "Some of these results are doubtful; see the notes after them.", "values": {"surface_energy_J_per_m2": 0.88, "ionisation_energy_eV": 7.79, "electron_affinity_eV": 3.46, "ionisation_energy_hse06_eV": 8.57, "electron_affinity_hse06_eV": 3.11, "gap_at_face_eV": 3.88, "filled_surface_states_above_valence_top_eV": 0.46, "tensile_surface_stress_averaged_over_directions_N_per_m": 1.6, "outer_atoms_move_out_from_slab_middle_A": {"O": -0.01}}, "structure": {"origin_choice": 2, "cell": {"a": 5.144, "c": 33.953}, "sites": [["Ca", "8e", 0, 0.25, 0.4591], ["Y", "4a", 0, 0.25, 0.125], ["W", "8e", 0, 0.25, 0.2978], ["As", "4b", 0, 0.25, 0.625], ["O", "16f", 0.1345, 0.0089, 0.2665], ["O", "16f", 0.1592, 0.474, 0.071], ["O", "16f", 0.1852, 0.0427, 0.5976]], "relaxed_in": "r²SCAN", "starting_structure": "a measured one from the Crystallography Open Database", "slab": {"atoms": 216, "thickness_A": 18.4, "surface_cell": {"a": 7.27, "b": 20.18, "gamma": 90.0}}}, "ground_state": {"method": "r²SCAN", "program": "dft", "energy_above_hull_meV_per_atom": 0, "magnetic_order": "none"}, "notes_on_the_results": {"notes": ["Relaxing forms new As–O bonds of 1.72 Å in place of severed ones.", "It moves O atoms by up to 1.0 Å, so the values are of a face that has rearranged, and may no longer end as it was cut.", "Another cut of this face gives 0.86 J/m²."]}, "run_times": {"this_property": ["The learned potential PET-OMat, first guess at the structure, which DFT may not use (36 atoms): 7 s on 4 vCPUs (AMD EPYC).", "The learned potential PET-OMat, screening and relaxations of candidate slabs, 5 runs: from 8 s (at most 128 atoms) to 11 min (at most 200 atoms, 6 faces) on 16 vCPUs, summing to 33 min.", "r²SCAN relaxation in a fixed cell, 8 runs (cell with vacuum): from 24 s (36 atoms, 16 k-points, 6 steps) to 4.6 min (216 atoms, 3 k-points, 9 steps) on 16 vCPUs (Intel Xeon), summing to 20 min.", "r²SCAN single point, 5 runs (36 atoms): from 42 s (9 k-points, cell with vacuum) to 93 s (32 k-points) on 4 vCPUs (Intel Xeon), summing to 5.8 min.", "r²SCAN single point, 10 runs (cell with vacuum): from 40 s (72 atoms, 16 k-points) to 3.5 min (180 atoms, 8 k-points) on 16 vCPUs (Intel Xeon), summing to 17 min.", "r²SCAN single point with band energies, 4 runs (cell with vacuum): from 2.0 min (72 atoms, 16 k-points, bands at 38 k-points) to 6.8 min (216 atoms, 3 k-points, bands at 11 k-points) on 16 vCPUs (Intel Xeon), summing to 21 min.", "r²SCAN single point with band energies (36 atoms, 25 k-points, bands at 1 k-point): 35 s on 4 vCPUs (Intel Xeon).", "HSE06 single point with band energies (36 atoms, 25 k-points, bands at 1 k-point): 41 s on 16 vCPUs (Intel Xeon).", "HSE06 single point, 4 runs (cell with vacuum): from 72 s (36 atoms, 9 k-points) to 9.1 min (144 atoms, 2 k-points) on 16 vCPUs (Intel Xeon), summing to 20 min.", "Together these used 30 vCPU-hours.", "These runs were for 4 cuts of its faces together."]}}